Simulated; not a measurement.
{"material": "amorphous SiO₂/largely crystalline HfO₂ with an oxide layer of 75% Ag and 25% B", "family": "dipole layers between amorphous silica and largely crystalline hafnia", "design": {"dopant": "B", "codopant": "Ag", "share": 75}, "added_cations_1e14_per_cm2": {"Ag": 5.44, "B": 1.81}, "method": "Learned potentials made this structure. NEP89 quenched the two films, and PET-MAD relaxed them, and then, with every mass set to 25 u, melted the middle of the stack at 5000 K, held it at 3200 K for 4.5 ps, cooled it to 1400 K in 9 ps and then to 100 K, and relaxed it. r²SCAN at 500 eV (PAW, Γ point, dipole correction) then relaxed it for up to 12 steps, towards 0.12 eV/Å. Atoms tagged 0 stayed where the potentials put them, and those tagged 2 moved as one body. The undoped stacks' and crystalline oxides' values were calculated beforehand in the DFT code, with the same PAW files. A threshold shift is the vacuum step of a blank, which is the same stack with a layer of HfO₂, less this stack's.", "check_against_measurements": "This method missed its check: for six elements, differences between mean shifts were 0.32 V off, where 0.25 was allowed and predicting no change gives 0.44. That supports a large change's direction, and not its size. The other quantities are unchecked. No measured shift was compared for Ag. No measured shift was compared for B.", "limits": "There is no silicon channel, gate metal or fixed charge, and the layer was put at the interface by hand. The potentials have no explicit long-range electrostatics. PET-MAD's energies favour large dipoles more than r²SCAN's do, so it probably exaggerates differences between layers. The slab's free faces can set its gap. The melt's height is fixed by an assumed volume for each oxide, which the added thickness mostly repeats.", "note": "This is one small glass. Its step scatters from glass to glass by 0.6 to 1.2 V, depending on the layer, so only the mean of many is a prediction. A state's shares are as the DFT code divides it among the atoms, and another division would give other shares.", "zero_of_the_shifts": "The blank only adds HfO₂ to HfO₂, which should shift nothing, yet its vacuum step lies 0.26 ± 0.05 V from that of the stack with no layer, for an unknown cause. So the zero of these shifts is unsure by about that much, and those from the blank were mostly more negative than the measured ones.", "threshold_shift_of_all_cells_V": {"mean": -0.777, "standard_error": 0.094, "cells": 124, "mean_from_the_stack_with_no_layer": -0.51}, "r2SCAN": {"vacuum_step_hafnia_less_silica_eV": -1.686, "slab_gap_eV": 2.436, "highest_filled_state_shares": {"Si": 0.02, "O": 0.44, "Hf": 0.01, "Ag": 0.53, "B": 0.0}, "lowest_empty_state_shares": {"Si": 0.04, "O": 0.38, "Hf": 0.02, "Ag": 0.55, "B": 0.01}, "threshold_shift_V": -0.619, "largest_force_left_eV_per_angstrom": 0.07, "dopants": {"Ag": {"effective_coordination_number": 3.65, "oxygen_bond_angstrom": 2.388, "share_of_its_oxygens_on_Si": 0.7, "share_of_its_oxygens_on_Hf": 0.6}, "B": {"effective_coordination_number": 2.97, "oxygen_bond_angstrom": 1.383, "share_of_its_oxygens_on_Si": 0.0, "share_of_its_oxygens_on_Hf": 1.0}}, "Si_O_Si_bridges": 41, "oxygens_on_one_Si": 15, "O_O_bonds": 0}, "structure_from_the_learned_potentials": {"cell_angstrom": [10.5, 10.5, 29.0], "elements": "Si O Si Si Si O O Si O O Si O O O O O Si O Si O O O O Si O Si Si O O O O Si O O O Si Si Si O O O Si Si Si Si O Si O O O O O O Si O O Si O O O O O O O O O Si O O Si O O Hf Hf O O O O Hf O Hf O O O O O O O Hf O O O O Hf Hf O O O Hf Hf O O Hf Hf O O O Hf O O O O O O O Hf Hf O Hf O O O O O O O O Hf O Hf O Hf Hf O O Hf O Hf O Hf O Hf Hf O Ag O Ag O O O Ag Ag Ag B O B O Ag", "tags": "00010100000110000111010101100011010000111011011010101100001101001110101121222121112211121121222212212221221122112221221111221112121121122122111111111111111111", "positions_angstrom": [[4.517, 4.554, 6.448], [3.075, 4.313, 7.142], [4.161, 9.939, 6.466], [5.013, 5.639, 14.248], [8.043, 7.101, 6.531], [4.152, 0.536, 10.506], [4.951, 3.144, 5.792], [3.866, 0.668, 8.946], [1.1, 3.578, 8.808], [8.564, 9.489, 8.897], [5.426, 1.963, 6.809], [6.822, 8.947, 10.699], [9.028, 10.041, 11.522], [9.339, 2.092, 8.537], [1.422, 2.11, 6.701], [8.844, 5.83, 5.935], [1.598, 0.598, 7.282], [5.012, 5.008, 12.669], [3.611, 10.153, 11.734], [5.684, 7.275, 12.188], [9.036, 8.365, 6.593], [7.181, 0.977, 10.158], [6.899, 2.22, 7.374], [9.28, 4.377, 12.019], [2.257, 0.732, 8.76], [4.964, 6.081, 11.381], [7.918, 10.084, 10.255], [7.51, 6.721, 8.029], [4.508, 1.939, 8.163], [8.569, 0.456, 6.64], [2.731, 8.861, 11.333], [10.11, 6.569, 11.988], [5.689, 4.797, 7.555], [1.855, 7.105, 13.208], [2.621, 10.382, 6.246], [6.006, 6.187, 8.328], [9.541, 4.578, 6.65], [8.461, 1.982, 7.155], [3.393, 6.364, 11.1], [4.143, 7.004, 14.488], [8.786, 5.8, 11.318], [9.264, 9.726, 7.43], [9.824, 0.609, 18.344], [2.225, 7.343, 11.656], [1.624, 3.633, 7.255], [4.95, 9.726, 12.557], [8.95, 9.276, 12.972], [5.227, 0.574, 5.994], [5.689, 5.897, 9.931], [0.638, 4.596, 6.391], [0.77, 1.129, 17.376], [5.017, 7.252, 7.607], [9.589, 7.809, 12.861], [6.2, 8.774, 12.159], [9.304, 4.631, 8.284], [4.519, 5.859, 5.457], [5.155, 7.275, 5.98], [0.322, 10.137, 7.474], [8.401, 3.486, 13.029], [2.743, 0.631, 12.678], [6.736, 7.377, 5.596], [0.02, 5.158, 12.777], [4.384, 8.617, 5.559], [4.37, 9.854, 8.105], [0.779, 7.036, 10.947], [9.808, 3.42, 10.775], [2.697, 0.544, 14.308], [8.979, 3.137, 6.134], [2.365, 9.477, 14.794], [10.008, 3.449, 9.169], [6.514, 5.988, 14.777], [4.051, 1.036, 14.98], [3.709, 2.939, 22.022], [1.948, 9.243, 19.205], [8.952, 1.528, 21.537], [3.711, 1.567, 23.497], [1.962, 4.057, 21.72], [5.272, 2.783, 17.546], [0.21, 2.942, 22.018], [1.666, 9.054, 17.301], [3.783, 4.786, 17.165], [9.13, 2.113, 18.379], [5.458, 1.528, 21.536], [3.707, 6.826, 23.468], [0.539, 0.319, 19.547], [5.606, 5.805, 17.553], [7.178, 7.712, 19.773], [1.964, 9.314, 21.708], [5.286, 7.192, 19.089], [8.724, 10.049, 19.056], [7.21, 4.387, 23.541], [0.475, 3.164, 19.962], [3.706, 4.384, 23.543], [0.212, 8.197, 21.989], [5.458, 5.535, 23.106], [8.958, 4.054, 21.726], [6.69, 1.09, 16.51], [3.715, 9.623, 23.527], [8.962, 0.272, 23.114], [9.107, 7.145, 19.243], [5.457, 4.055, 21.731], [0.212, 4.387, 23.535], [7.212, 8.193, 21.993], [1.84, 4.935, 19.699], [0.209, 6.827, 23.46], [5.455, 6.782, 21.514], [4.429, 4.456, 15.219], [8.998, 3.741, 19.397], [5.467, 9.311, 21.711], [1.962, 6.786, 21.51], [5.803, 8.504, 17.569], [9.212, 0.004, 16.795], [7.207, 1.569, 23.498], [0.214, 9.624, 23.527], [0.211, 1.568, 23.488], [7.282, 9.939, 17.722], [3.714, 8.194, 21.99], [7.207, 6.827, 23.469], [0.487, 10.152, 15.89], [3.203, 0.4, 18.954], [8.178, 5.299, 18.441], [7.171, 3.388, 16.223], [8.954, 6.783, 21.511], [7.216, 9.624, 23.532], [7.111, 3.056, 19.919], [2.187, 3.753, 18.042], [0.288, 8.126, 19.846], [1.961, 5.535, 23.099], [0.131, 7.898, 15.603], [7.207, 2.941, 22.024], [8.9, 7.771, 17.318], [2.205, 7.467, 15.101], [8.959, 5.535, 23.101], [9.16, 5.988, 15.824], [3.701, 8.27, 19.8], [5.464, 0.273, 23.115], [1.965, 1.53, 21.535], [7.372, 5.344, 16.478], [8.962, 9.312, 21.709], [1.965, 0.273, 23.113], [9.647, 10.145, 14.128], [1.882, 1.85, 19.018], [5.424, 2.008, 19.469], [6.093, 0.295, 19.006], [10.371, 1.75, 12.969], [3.607, 2.881, 19.946], [5.787, 8.461, 15.304], [7.325, 9.074, 13.323], [1.284, 1.206, 14.746], [10.472, 5.537, 19.378], [4.217, 10.375, 16.92], [8.092, 1.533, 14.653], [5.246, 2.554, 13.849], [6.358, 2.406, 16.749], [3.592, 5.73, 19.096], [9.598, 7.209, 16.208], [2.538, 6.116, 16.506], [7.432, 2.138, 11.791]]}, "structure_after_r2SCAN": {"cell_angstrom": [10.5, 10.5, 29.0], "elements": "Si O Si Si Si O O Si O O Si O O O O O Si O Si O O O O Si O Si Si O O O O Si O O O Si Si Si O O O Si Si Si Si O Si O O O O O O Si O O Si O O O O O O O O O Si O O Si O O Hf Hf O O O O Hf O Hf O O O O O O O Hf O O O O Hf Hf O O O Hf Hf O O Hf Hf O O O Hf O O O O O O O Hf Hf O Hf O O O O O O O O Hf O Hf O Hf Hf O O Hf O Hf O Hf O Hf Hf O Ag O Ag O O O Ag Ag Ag B O B O Ag", "tags": "00010100000110000111010101100011010000111011011010101100001101001110101121222121112211121121222212212221221122112221221111221112121121122122111111111111111111", "positions_angstrom": [[4.517, 4.554, 6.448], [3.075, 4.313, 7.142], [4.161, 9.939, 6.466], [5.058, 5.805, 14.135], [8.043, 7.101, 6.531], [4.261, 0.576, 10.471], [4.951, 3.144, 5.792], [3.866, 0.668, 8.946], [1.1, 3.578, 8.808], [8.564, 9.489, 8.897], [5.426, 1.963, 6.809], [6.762, 9.143, 10.661], [9.023, 10.191, 11.435], [9.339, 2.092, 8.537], [1.422, 2.11, 6.701], [8.844, 5.83, 5.935], [1.598, 0.598, 7.282], [4.991, 5.144, 12.587], [3.632, 10.288, 11.712], [5.758, 7.387, 12.123], [9.036, 8.365, 6.593], [7.22, 1.112, 10.01], [6.899, 2.22, 7.374], [9.213, 4.536, 11.934], [2.257, 0.732, 8.76], [4.964, 6.224, 11.337], [7.906, 10.204, 10.186], [7.51, 6.721, 8.029], [4.508, 1.939, 8.163], [8.569, 0.456, 6.64], [2.662, 9.066, 11.328], [10.104, 6.697, 11.914], [5.689, 4.797, 7.555], [1.883, 7.317, 13.23], [2.621, 10.382, 6.246], [6.006, 6.187, 8.328], [9.541, 4.578, 6.65], [8.461, 1.982, 7.155], [3.415, 6.6, 11.076], [4.212, 7.175, 14.423], [8.831, 5.942, 11.145], [9.264, 9.726, 7.43], [9.968, 0.796, 18.137], [2.227, 7.53, 11.676], [1.624, 3.633, 7.255], [4.919, 9.8, 12.58], [8.96, 9.423, 12.88], [5.227, 0.574, 5.994], [5.682, 5.936, 9.915], [0.638, 4.596, 6.391], [0.972, 1.246, 17.148], [5.017, 7.252, 7.607], [9.564, 7.943, 12.766], [6.193, 8.91, 12.126], [9.304, 4.631, 8.284], [4.519, 5.859, 5.457], [5.155, 7.275, 5.98], [0.322, 10.137, 7.474], [8.169, 3.763, 12.868], [2.833, 0.918, 12.53], [6.736, 7.377, 5.596], [-0.055, 5.286, 12.734], [4.384, 8.617, 5.559], [4.37, 9.854, 8.105], [0.815, 7.162, 10.933], [9.813, 3.474, 10.784], [2.748, 0.854, 14.158], [8.979, 3.137, 6.134], [2.473, 9.768, 14.603], [10.008, 3.449, 9.169], [6.58, 6.148, 14.6], [4.051, 1.42, 14.866], [3.876, 3.098, 21.784], [2.121, 9.377, 18.929], [9.119, 1.688, 21.299], [3.878, 1.726, 23.259], [2.129, 4.216, 21.482], [5.462, 2.919, 17.314], [0.377, 3.102, 21.78], [1.942, 9.092, 17.007], [3.918, 4.915, 17.007], [9.364, 2.341, 18.086], [5.625, 1.688, 21.298], [3.874, 6.986, 23.23], [0.691, 0.465, 19.313], [5.762, 5.928, 17.371], [7.343, 7.881, 19.567], [2.131, 9.473, 21.47], [5.441, 7.329, 18.891], [8.802, 10.367, 18.902], [7.377, 4.547, 23.303], [0.643, 3.318, 19.741], [3.873, 4.544, 23.305], [0.38, 8.356, 21.751], [5.625, 5.694, 22.868], [9.125, 4.213, 21.488], [6.878, 1.212, 16.28], [3.882, 9.782, 23.289], [9.129, 0.432, 22.876], [9.257, 7.275, 19.04], [5.624, 4.214, 21.492], [0.379, 4.546, 23.297], [7.379, 8.353, 21.755], [1.992, 5.092, 19.488], [0.376, 6.986, 23.222], [5.622, 6.941, 21.276], [4.52, 4.6, 15.09], [9.17, 3.907, 19.161], [5.634, 9.471, 21.473], [2.129, 6.946, 21.272], [5.947, 8.625, 17.391], [9.369, 0.15, 16.633], [7.374, 1.728, 23.26], [0.381, 9.784, 23.289], [0.378, 1.727, 23.25], [7.445, 10.071, 17.53], [3.881, 8.354, 21.752], [7.374, 6.986, 23.231], [0.589, 10.362, 15.653], [3.338, 0.527, 18.725], [8.351, 5.464, 18.195], [7.325, 3.515, 15.942], [9.121, 6.943, 21.273], [7.383, 9.783, 23.294], [7.294, 3.203, 19.679], [2.333, 3.89, 17.842], [0.443, 8.284, 19.586], [2.128, 5.694, 22.861], [0.197, 8.154, 15.452], [7.374, 3.1, 21.786], [8.975, 8.029, 17.166], [2.335, 7.729, 15.13], [9.126, 5.694, 22.863], [9.186, 6.282, 15.615], [3.843, 8.414, 19.568], [5.632, 0.432, 22.877], [2.132, 1.69, 21.297], [7.468, 5.47, 16.259], [9.129, 9.471, 21.471], [2.132, 0.432, 22.874], [9.683, 10.331, 13.982], [2.047, 1.994, 18.812], [5.598, 2.16, 19.232], [6.17, 0.43, 18.744], [10.564, 1.75, 12.524], [3.778, 3.02, 19.709], [5.967, 8.563, 15.178], [7.343, 9.234, 13.256], [1.277, 1.45, 14.5], [10.622, 5.684, 19.18], [4.419, 10.579, 16.657], [8.304, 1.813, 14.356], [5.443, 2.723, 13.723], [6.535, 2.524, 16.502], [3.77, 5.853, 18.942], [9.645, 7.483, 16.029], [2.654, 6.274, 16.425], [7.339, 2.326, 11.616]]}, "run_times": ["melt and quench of 2 cells with the learned potential PET-MAD, 64 runs (158 atoms): 3,214 to 6,331 s each on 4 vCPUs (AMD EPYC, Intel Xeon).", "r²SCAN relaxation, 126 runs (158 atoms): 135 to 856 s each on 16 vCPUs (AMD EPYC, Intel Xeon).", "HSE06 single point, 4 runs (158 atoms): 378 to 540 s each on 16 vCPUs (AMD EPYC)."]}